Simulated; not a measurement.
{"formula": "NaLa5S8", "space_group": "I-4", "property": "elastic stiffness", "method": {"name": "r²SCAN, from the stresses under strains of about 1% with the atoms relaxed, at 0 K", "program": "dft", "known_error": "In our tests of r²SCAN on semiconductors and insulators without moments, the bulk modulus was typically 6% from the measured one (167 crystals), and the shear modulus 4%, mostly too high (57)."}, "notes": ["The constants are the independent ones, in Voigt's notation, with x along a and y in the plane of a and b.", "The first three moduli are a polycrystal's, as Hill's means of Reuss's and Voigt's bounds, and they give the sound speeds and the Debye temperature. The hydrostatic bulk modulus is a single crystal's, in the limit of zero pressure. The minimum conductivity is Cahill's estimate of what vibrations alone would carry in the same solid fully disordered, at high temperature, and isn't the crystal's.", "An elastically stable crystal can still have unstable vibrations.", "The remaining notes are on the crystal's structure and ground state.", "The gap in r²SCAN is typically 20 to 30% too narrow, by our tests."], "values": {"bulk_modulus_GPa": 67.3, "shear_modulus_GPa": 34.7, "young_modulus_GPa": 88.8, "poisson_ratio": 0.28, "elastically_stable": true, "elastic_constants_GPa": {"C11": 124, "C12": 33.3, "C13": 40.7, "C33": 130, "C44": 31.2, "C66": 27.1, "C16": -2.6}, "density_g_per_cm3": 4.82, "hydrostatic_bulk_modulus_GPa": 67.2, "bulk_modulus_bounds_GPa": [67.2, 67.4], "shear_modulus_bounds_GPa": [34.0, 35.4], "universal_anisotropy_index": 0.21, "bulk_over_shear_modulus": 1.94, "young_moduli_along_x_y_z_GPa": [107, 107, 108], "linear_compressibilities_along_x_y_z_per_TPa": [5.22, 5.22, 4.44], "longitudinal_sound_speed_km_per_s": 4.85, "transverse_sound_speed_km_per_s": 2.68, "mean_sound_speed_km_per_s": 2.99, "debye_temperature_K": 309, "minimum_lattice_thermal_conductivity_W_per_m_K": 0.68}, "structure": {"cell": {"a": 8.756, "c": 8.751}, "sites": [["Na", "2a", 0, 0, 0], ["La", "2c", 0, 0.5, 0.25], ["La", "8g", 0.1315, 0.2521, 0.6295], ["S", "8g", 0.0728, 0.3255, 0.9507], ["S", "8g", 0.0749, 0.1812, 0.3117]], "relaxed_in": "r²SCAN", "starting_structure": "a calculated one from the Open Quantum Materials Database"}, "ground_state": {"method": "r²SCAN", "program": "dft", "energy_above_hull_meV_per_atom": 0, "magnetic_order": "none"}, "run_times": {"this_property": ["r²SCAN relaxation in a fixed cell for the elastic constants, 5 runs (14 atoms, 4×4×4 k-mesh): from 10 s (2 steps) to 51 s (5 steps) on 16 vCPUs (Intel Xeon), summing to 2.2 min."]}}